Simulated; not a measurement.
{"formula": "Ti4C2BiSb", "space_group": "P-6m2", "property": "optical response and colour of a metal", "method": {"name": "r²SCAN", "program": "dft", "known_error": "In our tests on 21 metals, its reflectance near 633 nm missed the measured one by 4 percentage points in the median, but by 19 to 28 in copper, TiN and AuAl₂, and in an earlier test by 38 in VN."}, "notes": ["The spectrum is that of independent particles, without local fields or spin–orbit coupling. The free electrons' damping isn't calculated, but taken as 0.1 eV. The transitions between bands are smeared by 0.1 eV, and their lifetimes, which would smooth peaks and dips, are left out.", "A reflectance is a flat surface's at normal incidence, and the colour is that of its mirror reflection in daylight. They and ε are means over polarisations. The film is free-standing and has that mean ε, and the sunlight is AM1.5G. The sphere is far smaller than the wavelength, and a value for a range is a mean over photon energy. The dip is the lowest clear local minimum from 390 to 750 nm, and its place is only rough.", "The lowest plasmon is taken as the first energy at which ε₁ rises through zero with an ε₂ under 2, or under 5 if that zero is sharp. The strongest peak of energy loss can lie far higher. Over 8 eV ε₁ often grazes zero, so the plasmon can be many eV wide, and another zero could have counted. Its energy hasn't been tested against measurement."], "values": {"unscreened_plasma_energy_of_free_electrons_eV": 4.83, "least_unscreened_plasma_energy_over_polarisations_eV": 2.63, "polarisation_of_plasmon_and_onset": "across c", "lowest_plasmon_eV": 16.45, "interband_onset_eV": null, "reflectance_percent": {"450 nm": 41, "550 nm": 50, "633 nm": 58, "650 nm": 58}, "permittivity_at_633_nm": {"ε1": -4.4, "ε2": 19}, "dip_in_reflectance": {"wavelength_nm": 480, "reflectance_percent": 41}, "interband_ε2": {"0.5 eV": 54, "0.75 eV": 39, "1 eV": 36, "1.25 eV": 23, "1.5 eV": 21, "2 eV": 17, "3 eV": 13, "5 eV": 14}, "plasmonic_quality_−ε1/ε2_at_633_nm": 0.23, "colour_CIELAB": {"L*": 76, "a*": 4, "b*": 10, "C*": 11}, "sunlight_absorbed_by_an_opaque_piece_percent": 42, "daylight_through_a_10_nm_film_percent": 31, "width_of_hyperbolic_range_eV": 0.0, "absorption_of_a_small_sphere_in_water_um2_per_um3": {"400 to 700 nm": 16, "700 to 1350 nm": 5.5}, "mean_interband_ε2_from_800_to_2500_nm": 33}, "structure": {"cell": {"a": 3.265, "c": 13.349}, "sites": [["Ti", "2g", 0, 0, 0.3363], ["Ti", "2h", "1/3", "2/3", 0.1772], ["C", "2i", "2/3", "1/3", 0.2549], ["Bi", "1a", 0, 0, 0], ["Sb", "1d", "1/3", "2/3", 0.5]], "relaxed_in": "r²SCAN", "starting_structure": "a calculated one from the Open Quantum Materials Database"}, "ground_state": {"method": "r²SCAN", "program": "dft", "energy_above_hull_meV_per_atom": 47, "magnetic_order": "none"}, "notes_on_the_results": {"notes": ["The free electrons' plasma energy is 4.83 eV (5.6 across c and 2.6 along c). The plasmon is given for light polarised across c, where the crystal conducts best. That polarisation's ε₁ first rises through zero at 2.46 eV, but with an ε₂ of 13 that is too damped to count as a plasmon. The lowest zero that is sharp, or has little loss, is the plasmon at 16.45 eV.", "Up to 8 eV, the mean ε₂ of the transitions between bands has a local peak of 15 at 4.2 eV. For light polarised across c, the ε₂ of the transitions between bands is already over 1 at 0.3 eV, the lowest energy that is looked at, so no onset is given. A clear window, in which it stays under 1 just above the plasmon, is looked for only where the plasmon lies under 5 eV.", "Between 0.5 and 5 eV, a small sphere of it in water absorbs with its most prominent peak at 2.40 eV, where its cross-section for each volume is 20 μm² per μm³ and ε is 0.83 + 8.2i for the polarisation that absorbs most. By 5 eV that cross-section has risen further, to 37. The sphere's plasmon needs ε₁ near −3.5 and a small ε₂.", "From 4.02 eV to 4.99 eV, ε₁ is negative for one polarisation and positive for another, and that is the widest of several such stretches. But to count as hyperbolic it has to be larger in size than ε₂ in both, and no such range is 0.05 eV wide. Within that stretch it comes nearest at 4.49 eV, where ε is −2.3 + 12i across c and 3.1 + 16i along c."]}, "run_times": {"this_property": ["r²SCAN single point with independent-particle optics (8 atoms, 676 k-points, 103 bands, k·p interpolation between the k-points): 93 s on 4 vCPUs (AMD EPYC)."]}}